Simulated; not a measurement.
{"material": "GaN with Zn on 16.7% of the cation sites and Zr on 16.7% of the cation sites, as a (0001) film at 0% biaxial strain", "wanted": "its permittivity, stiffness and piezoelectric constants", "series": ["GaN with 8 X on cation sites and 8 Zr on cation sites, in a cell of 48 formula units, as a film at 0% strain: the element X changes", "GaN with 8 Zn on cation sites and 8 X on cation sites, in a cell of 48 formula units, as a film at 0% strain: the element X changes", "GaN with n Zn on cation sites and n Zr on cation sites, in a cell of 48 formula units, as a film at 0% strain: the number n changes", "GaN with 8 Zn on cation sites and 8 Zr on cation sites, in a cell of 48 formula units, as a film: the strain changes"], "method": "Plane-wave PAW DFT in our DFT code, at 0 K, in a neutral periodic cell of 48 formula units, Ga32Zn8Zr8N48, with a smooth cutoff centred at 570 eV (510 in HSE06). Structures were searched with the learned potential PET-MAD, and relaxed on the forces of r²SCAN+rVV10. The cations are in one fixed quasi-random arrangement. The film is a bulk cell with no surfaces, whose plane is held at this strain from the same composition's stress-free wurtzite phase (positive is tensile). Its height is free. Values in r²SCAN, PBEsol and LDA are each relaxed again in that functional, on its own lattice. Gaps are between the last filled and the first empty level on four k-points that include Γ, after a search for lower electronic states, and HSE06's are on the r²SCAN+rVV10 structures. Optical permittivities and Born charges are by perturbation theory, on k-points that our DFT code refines. The ions' harmonic response, the stiffness and the Berry phases are by finite differences on a shifted 2×2×2 k-mesh.", "definitions": "Permittivities are relative and at fixed strain, stiffnesses are at fixed field, and piezoelectric constants are the proper ones. All are those of one domain, with no part from moving walls, hopping defects or a change of phase. Axis 3 is c, from a cation to the anion that it bonds along c, and the tensors are averaged about it. d33f = e33/C33 and e31f = e31 − e33·C13/C33 are a clamped film's, kt² = e33²/(e33² + ε₀·ε33·C33), and the sound speed is the longitudinal one at open circuit. Stiffnesses are the slopes of the stress in the strained state, and C13 is that of σ3. The effective polar frequency is that at which one vibration with all the Born charges' strength would give the ions' part of the permittivity. The shifts are means along axis 3, for a field or a strain along it, and linearity is tested only there. Coordinations are Hoppe's effective ones.", "known_errors": ["Mean errors of r²SCAN+rVV10 against measurements at room temperature, with marks that were set beforehand: undoped wurtzites' stiffness, 5% on 15 values (mark 10%); undoped wurtzites' piezoelectric constants, 17% on 6 values (mark 20%); undoped wurtzites' static permittivity, 8% on 5 values (mark 15%); d33 in wurtzite alloys other than AlScN, 57% on 4 values (mark 30%), which misses; their gain in d33, 37% on 6 changes with doping (mark 50%); wurtzites' optical permittivity, 12% on 11 values (mark 10%) and 37% on 5 changes with doping (mark 50%), which misses.", "For GaN alone, the sizes were off by these amounts: static permittivity +0 to +1% (2 values); stiffness −2 to +5% (5 values); optical permittivity +1% (1 value).", "Most alloys' measured values are films' or resonators', and laboratories differ by up to about half, so that error may not all be the method's. Strained films, GaN's piezoelectric constants and hosts other than AlN, GaN and ZnO weren't checked against measurements.", "Against denser k-meshes, in three alloys, the semilocal permittivities, stiffnesses and e33 moved by 0.2% at most, and the shears' e by under 2%.", "In 8 polar cells VASP, along our DFT code's patterns of shifts, differed on average by 12.6% in the ions' part of ε33, 1.2% in e33 and 0.3% in C33.", "In 12 nitride alloys, the standard deviation between two or three quasi-random arrangements was 0 to 8% in e33, 1 to 12% in d33f and 0 to 5% in ε33."], "phases": {"wurtzite": {"static_permittivity_33": {"r²SCAN+rVV10": 14.94, "r²SCAN": 14.95, "PBEsol": 16.06, "LDA": 15.78}, "static_permittivity_11": {"r²SCAN+rVV10": 11.31, "r²SCAN": 11.37, "PBEsol": 12.0, "LDA": 11.63}, "optical_permittivity_33": {"r²SCAN+rVV10": 6.26, "r²SCAN": 6.24, "PBEsol": 6.91, "LDA": 6.76}, "optical_permittivity_11": {"r²SCAN+rVV10": 6.11, "r²SCAN": 6.08, "PBEsol": 6.71, "LDA": 6.58}, "e33_C_per_m2": {"r²SCAN+rVV10": 1.78, "r²SCAN": 1.66, "PBEsol": 1.82, "LDA": 1.96}, "e31_C_per_m2": {"r²SCAN+rVV10": -0.53, "r²SCAN": -0.49, "PBEsol": -0.53, "LDA": -0.57}, "e15_C_per_m2": {"r²SCAN+rVV10": -0.29, "r²SCAN": -0.26, "PBEsol": -0.28, "LDA": -0.31}, "d33f_pm_per_V": {"r²SCAN+rVV10": 6.62, "r²SCAN": 6.24, "PBEsol": 7.24, "LDA": 7.27}, "e31f_C_per_m2": {"r²SCAN+rVV10": -1.3, "r²SCAN": -1.19, "PBEsol": -1.33, "LDA": -1.46}, "thickness_coupling_kt2_percent": {"r²SCAN+rVV10": 8.2, "r²SCAN": 7.3, "PBEsol": 8.5, "LDA": 9.2}, "C33_GPa": {"r²SCAN+rVV10": 269, "r²SCAN": 267, "PBEsol": 251, "LDA": 269}, "C11_GPa": {"r²SCAN+rVV10": 292, "r²SCAN": 290, "PBEsol": 278, "LDA": 295}, "C12_GPa": {"r²SCAN+rVV10": 138, "r²SCAN": 133, "PBEsol": 130, "LDA": 141}, "C13_GPa": {"r²SCAN+rVV10": 116, "r²SCAN": 112, "PBEsol": 111, "LDA": 121}, "C44_GPa": {"r²SCAN+rVV10": 76, "r²SCAN": 76, "PBEsol": 71, "LDA": 74}, "sound_speed_along_c_km_per_s": {"r²SCAN+rVV10": 7.0, "r²SCAN": 6.97, "PBEsol": 6.78, "LDA": 6.95}, "gap_eV": {"r²SCAN+rVV10": 1.74, "r²SCAN": 1.76, "PBEsol": 1.34, "LDA": 1.48, "HSE06": 2.59}, "lattice_constants_A": {"r²SCAN+rVV10": [3.267, 5.213], "r²SCAN": [3.274, 5.228], "PBEsol": [3.268, 5.217], "LDA": [3.238, 5.167]}, "what_explains_them_in_r²SCAN+rVV10": {"c_over_a": 1.596, "mean_u": 0.3826, "least_and_most_buckling_of_a_column_A": [0.44, 0.69], "volume_per_cation_site_A3": 24.09, "density_g_per_cm3": 5.969, "by_element": {"Ga": {"coordination": 3.9, "bond_A": 1.952, "bader_charge_e": 1.65, "born_charge_11_33_e": [2.72, 2.83], "shift_against_N_pm_per_MV_per_cm": 0.3, "shift_against_N_pm_per_percent_of_strain": 0.91}, "Zn": {"coordination": 3.9, "bond_A": 2.034, "bader_charge_e": 1.1, "born_charge_11_33_e": [1.92, 2.04], "shift_against_N_pm_per_MV_per_cm": 0.35, "shift_against_N_pm_per_percent_of_strain": 0.99}, "Zr": {"coordination": 4.0, "bond_A": 2.065, "bader_charge_e": 2.3, "born_charge_11_33_e": [3.92, 4.38], "shift_against_N_pm_per_MV_per_cm": 0.62, "shift_against_N_pm_per_percent_of_strain": 2.81}, "N": {"coordination": 3.9, "bond_A": 1.982, "bader_charge_e": -1.67, "born_charge_11_33_e": [-2.79, -2.95]}}, "mean_stress_in_the_plane_GPa": 0.0, "effective_polar_frequency_11_33_per_cm": [516, 423], "ions'_part_of_the_permittivity_33": {"linear": 8.68, "between fields of ±1 MV/cm": 8.69}, "with_the_ions_clamped": {"e33_C_per_m2": -0.93, "C33_GPa": 397}, "ions'_part_of_e33_C_per_m2": {"linear": 2.71, "between strains of ±0.5%": 2.7}}}}, "changes": {"from": "GaN with Zn on 16.7% of the cation sites and Zr on 16.7% of the cation sites, stress-free", "the wurtzite phase's static permittivity along c": {"r²SCAN+rVV10": 0.0, "r²SCAN": 0.0, "PBEsol": 0.0, "LDA": 0.01, "methods_agree_on_the_sign": "too close to tell"}, "the wurtzite phase's e33, in C/m²": {"r²SCAN+rVV10": 0.0, "r²SCAN": 0.0, "PBEsol": 0.0, "LDA": 0.01, "methods_agree_on_the_sign": "too close to tell"}, "the wurtzite phase's d33 with its plane clamped, in pm/V": {"r²SCAN+rVV10": 0.0, "r²SCAN": 0.01, "PBEsol": 0.0, "LDA": 0.01, "methods_agree_on_the_sign": "too close to tell"}, "the wurtzite phase's thickness coupling kt², in %": {"r²SCAN+rVV10": 0.0, "r²SCAN": 0.1, "PBEsol": 0.0, "LDA": 0.0, "methods_agree_on_the_sign": "too close to tell"}, "the wurtzite phase's C33, in GPa": {"r²SCAN+rVV10": 0, "r²SCAN": 0, "PBEsol": 0, "LDA": 0, "methods_agree_on_the_sign": "too close to tell"}}, "r²SCAN+rVV10_structure_of_the_wurtzite_phase": {"cell_A": [[9.8, 0.0, 0.0], [0.0, 11.316, 0.0], [0.0, 0.0, 10.426]], "fractional_positions": {"Ga": "0.9924 0.0072 0.9986; 0.1666 0.2417 0.0016; 0.0035 0.1627 0.2505; 0.9948 0.0053 0.5020; 0.1642 0.2456 0.5036; 0.0000 0.1691 0.7499; 0.1700 0.4095 0.7486; 0.9991 0.6736 0.2570; 0.1642 0.9287 0.2499; 0.9984 0.4970 0.5123; 0.9892 0.6673 0.7472; 0.1666 0.9345 0.7515; 0.3294 0.1653 0.2545; 0.5022 0.4039 0.2519; 0.5032 0.2423 0.5073; 0.3374 0.4938 0.0008; 0.5062 0.7556 0.9896; 0.5004 0.9279 0.2541; 0.5094 0.7585 0.5077; 0.4973 0.9175 0.7506; 0.8306 0.2397 0.9953; 0.6662 0.1576 0.2541; 0.6672 0.9978 0.5019; 0.8327 0.2443 0.5055; 0.6675 0.1612 0.7448; 0.8262 0.4120 0.7478; 0.6601 0.5011 0.9914; 0.8344 0.9243 0.2525; 0.6706 0.4995 0.5102; 0.8317 0.7552 0.5050; 0.6671 0.6681 0.7527; 0.8330 0.9206 0.7535", "Zn": "0.1672 0.4076 0.2533; 0.3385 0.0003 0.0016; 0.3382 0.0067 0.5008; 0.3327 0.1619 0.7448; 0.5017 0.4134 0.7471; 0.3405 0.6650 0.7566; 0.6672 0.9921 0.9988; 0.8269 0.7604 0.9988", "Zr": "0.9995 0.4954 0.9903; 0.1593 0.7624 0.9773; 0.1703 0.7604 0.5142; 0.4997 0.2431 0.9892; 0.3319 0.6688 0.2284; 0.3362 0.4941 0.4982; 0.8370 0.4089 0.2523; 0.6714 0.6708 0.2444", "N": "0.9978 0.0026 0.1883; 0.1638 0.2429 0.1882; 0.9970 0.1680 0.4381; 0.1556 0.4144 0.4470; 0.9970 0.0051 0.6878; 0.1587 0.2507 0.6877; 0.9986 0.1718 0.9381; 0.1772 0.4099 0.9387; 0.9995 0.5108 0.1901; 0.1540 0.7599 0.1867; 0.9979 0.6641 0.4473; 0.1546 0.9227 0.4364; 0.9974 0.4983 0.7013; 0.1586 0.7561 0.7141; 0.9895 0.6642 0.9332; 0.1583 0.9350 0.9370; 0.3329 0.0010 0.1990; 0.5025 0.2427 0.1940; 0.3330 0.1784 0.4392; 0.5168 0.4101 0.4387; 0.3336 0.9912 0.6887; 0.5076 0.2451 0.6905; 0.3246 0.1670 0.9404; 0.4990 0.4213 0.9436; 0.3420 0.4900 0.1948; 0.5040 0.7630 0.1844; 0.3415 0.6731 0.4334; 0.5082 0.9143 0.4386; 0.3255 0.4989 0.6902; 0.5061 0.7500 0.6908; 0.3370 0.6629 0.9673; 0.4986 0.9116 0.9344; 0.6680 0.9986 0.1955; 0.8329 0.2383 0.1862; 0.6697 0.1641 0.4411; 0.8349 0.4152 0.4502; 0.6677 0.9970 0.6876; 0.8332 0.2490 0.6902; 0.6754 0.1617 0.9309; 0.8208 0.4086 0.9414; 0.6631 0.4930 0.1858; 0.8427 0.7585 0.1979; 0.6702 0.6651 0.4439; 0.8347 0.9173 0.4414; 0.6731 0.5051 0.6926; 0.8312 0.7533 0.6903; 0.6643 0.6637 0.9429; 0.8412 0.9213 0.9356"}}, "run_times": ["one phase's search with PET-MAD, and its r²SCAN+rVV10 relaxations in our DFT code (96 atoms): 166 s on 4 vCPUs (AMD EPYC).", "one phase's search with PET-MAD, and its r²SCAN+rVV10 relaxations in our DFT code (96 atoms): 148 s on 8 vCPUs (AMD EPYC).", "one phase's r²SCAN+rVV10 relaxations in our DFT code as a clamped film, with starts and steps from PET-MAD (96 atoms): 202 s on 8 vCPUs (Intel Xeon).", "r²SCAN+rVV10 relaxations and responses to fields and strains, for 1 phase, in our DFT code (96 atoms): 4,952 s on 16 vCPUs (Intel Xeon 6975P-C).", "the phases relaxed again in r²SCAN, in our DFT code, with steps from PET-MAD (96 atoms): 94 s on 8 vCPUs (AMD EPYC).", "r²SCAN relaxations and responses to fields and strains, for 1 phase, in our DFT code (96 atoms): 7,379 s on 16 vCPUs (Intel Xeon).", "the phases relaxed again in PBEsol, in our DFT code, with steps from PET-MAD (96 atoms): 350 s on 8 vCPUs (AMD EPYC).", "PBEsol relaxations and responses to fields and strains, for 1 phase, in our DFT code (96 atoms): 2,202 s on 16 vCPUs (AMD EPYC).", "the phases relaxed again in LDA, in our DFT code, with steps from PET-MAD (96 atoms): 111 s on 8 vCPUs (AMD EPYC).", "LDA relaxations and responses to fields and strains, for 1 phase, in our DFT code (96 atoms): 2,063 s on 16 vCPUs (AMD EPYC).", "HSE06 single points in our DFT code, with a search for lower electronic states (96 atoms): 13 s on one H100."]}